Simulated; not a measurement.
{"formula": "Lu4Hf3O12", "space_group": "P-1", "property": "large polarons", "method": {"name": "r²SCAN, by Fröhlich's model and Feynman's solution of it, from the band masses, the Born charges and the vibrations at Γ", "program": "dft", "known_error": "In our tests on six simple semiconductors and halides, the electrons' coupling lay within 20% of the value that follows from measurements in five (listed by Devreese, arXiv:cond-mat/0004497) and was half of it in CuCl (whose measured phonon we took from memory), and holes, edges of d or f bands and compounds of Pb, Bi or Po weren't tested."}, "notes": ["Spin–orbit coupling is left out. Where an edge is made of the levels of Hf, other than s levels, it can change that carrier's mass severalfold, and the other values change with the mass.", "r²SCAN puts lutetium's filled 4f level too high, which may make the holes too heavy. In our tests on 66 wide-gap oxides of Lu, their conductivity mass in r²SCAN was typically 1.5 times that on HSE06's bands, and in 20 it was over twice that.", "Masses are in electron masses, at the polar phonons' energy from each band edge, and α is the Fröhlich coupling. The model leaves out short-range forces, which can trap a carrier whatever its α.", "Here k is in the reciprocal vectors of the cell that is given.", "The remaining notes are on the crystal's structure and ground state.", "The gap in r²SCAN is typically 20 to 30% too narrow, by our tests.", "With spin–orbit coupling a gap in r²SCAN is usually too narrow, so it needn't be nearer the real one than the gap without."], "values": {"electron_frohlich_coupling": null, "electron_polaron_binding_meV": null, "electron_polaron_mass_m_e": null, "hole_frohlich_coupling": null, "hole_polaron_binding_meV": null, "hole_polaron_mass_m_e": null, "mean_longitudinal_polar_phonon_meV": 70}, "structure": {"cell": {"a": 6.237, "b": 6.259, "c": 6.438, "alpha": 99.86, "beta": 98.75, "gamma": 99.48}, "sites": [["Lu", "2i", 0.3063, 0.1349, 0.6112], ["Lu", "2i", 0.3882, 0.6986, 0.8662], ["Hf", "1a", 0, 0, 0], ["Hf", "2i", 0.1509, 0.6039, 0.3291], ["O", "2i", 0.0284, 0.6771, 0.8864], ["O", "2i", 0.0822, 0.9185, 0.3075], ["O", "2i", 0.1721, 0.4267, 0.5736], ["O", "2i", 0.3157, 0.0699, 0.941], ["O", "2i", 0.4142, 0.5812, 0.1787], ["O", "2i", 0.4149, 0.8116, 0.5681]], "relaxed_in": "r²SCAN", "starting_structure": "a guess, made by putting other elements into another crystal's structure, and relaxing or resizing it with learned potentials"}, "ground_state": {"method": "r²SCAN", "program": "dft", "energy_above_hull_meV_per_atom": 0, "magnetic_order": "none"}, "notes_on_the_results": {"notes": ["ε∞ is 4.15 and ε₀ is 17.9, and 1/ε∞ − 1/ε₀, as a mean over directions, is 0.185. The longitudinal polar modes that screen most lie between 51 and 87 meV.", "Electrons, at Γ: the conductivity mass is 0.57, and α uses ⟨√m⟩² = 1.1. Summed over the polar modes, α is 2.69, and with a mean phonon of 70 meV the length √(ħ/2mω) is 7.2 Å. The polaron is bound by 195 meV, and its mass is 0.93. By direction and band, the masses run from about 0.59 to 10 or more, so one mass stands for them only roughly. None of these numbers for the electrons counts as a value, since their band is so far from a parabola that the fitted conductivity mass may be far too light, and since in r²SCAN another valley at the zone-boundary point k = (0.5, 0, 0), or a flat stretch of the band, lies within 0.05 eV of their edge, and the model leaves that out.", "Holes, at Γ: the conductivity mass is 4.2, and α uses ⟨√m⟩² = 6.7, over 2 bands. Summed over the polar modes, α is 6.79, and with a mean phonon of 70 meV the length √(ħ/2mω) is 2.9 Å. The polaron is bound by 543 meV, and its mass is 200. With the band's anisotropy, the coupling is taken to add to the polaron's mass as α = 8.61 would in a round band. The bands' mixing, which is left out, would make the polaron heavier. By direction and band, the masses run from about 0.80 to 20 or more, so one mass stands for them only roughly. The polaron's binding and mass are unsure, since so strongly coupled a carrier may well trap itself and hop, which a large polaron's model doesn't describe. None of these numbers for the holes counts as a value, since in r²SCAN another valley at a point near k = (0.05, 0.25, −0.22), or a flat stretch of the band, lies within 0.05 eV of their edge, and the model leaves that out."]}, "run_times": {"this_property": ["r²SCAN DFPT Γ-point phonons, permittivity and Born charges with their ground state (19 atoms, 48 k-points, further k-points of its own for the field's response): 81 s on 16 vCPUs (AMD EPYC).", "r²SCAN single point with band energies, 6 runs (19 atoms, 48 k-points): from 9 s (bands at 44 k-points) to 18 s (bands at 189 k-points) on 16 vCPUs (AMD EPYC), summing to 71 s.", "r²SCAN single point with band energies (19 atoms, 48 k-points, bands at 15 k-points): 21 s on 4 vCPUs (AMD EPYC).", "Together these used 42 vCPU-minutes."]}}